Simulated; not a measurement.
{"formula": "CsSCN", "space_group": "Pnma", "property": "sound speeds, the Debye temperature, and rough estimates of the thermal conductivity", "method": {"name": "Christoffel's equation for sound, starting from the crystal as relaxed in revTPSS", "program": "VASP 6.6.1", "in_general": "The elastic constants, from strained cells in the ground state's own method, give the speeds and the Debye temperature. Cahill's model gives the conductivity of a glass, and Slack's formula a rough one for the crystal, with no scattering calculated and the anharmonicity guessed from Poisson's ratio. In our test on 51 measured crystals, with r²SCAN's elastic constants, Slack's was typically off by a factor of 2.6, either way. The ground state's own program gives the stresses. Our own scripts fit the elastic constants to them, and apply the published formulas."}, "caution": "Some of these results are doubtful; see the notes after them.", "structure": {"cell": {"a": 8.147, "b": 6.488, "c": 8.461}, "sites": [["Cs", "4c", 0.1825, 0.25, 0.1022], ["C", "4c", 0.1828, 0.25, 0.5569], ["N", "4c", 0.2945, 0.25, 0.4669], ["S", "4c", 0.0306, 0.25, 0.6839]], "relaxed_in": "revTPSS", "starting_structure": "a calculated one from the Materials Project"}, "values": {"longitudinal_sound_speed_of_a_polycrystal_in_km/s": null, "shear_sound_speed_of_a_polycrystal_in_km/s": null, "Debye_mean_of_the_sound_speeds_in_km/s": null, "highest_sound_speed_in_any_direction_in_km/s": null, "lowest_sound_speed_in_any_direction_in_km/s": null, "acoustic_impedance_of_a_polycrystal_in_MRayl": null, "Debye_temperature_from_the_elastic_constants_in_K": null, "least_lattice_thermal_conductivity_at_300_K_by_Cahill's_model_in_W/(m_K)": null, "lattice_thermal_conductivity_at_300_K_by_Slack's_formula_in_W/(m_K)": null}, "notes_on_the_results": {"notes": ["Sound, from the elastic constants by VASP's revTPSS: there are no speeds to give.", "Elastic constants in GPa (atoms relaxed under strains of about 1%, x along a and y in the plane of a and b): C₁₁ = 15.4, C₁₂ = 2.9, C₁₃ = 9.3, C₂₂ = 11.7, C₂₃ = 0.8, C₃₃ = 19.1, C₄₄ = 0.3, C₅₅ = 6.4, C₆₆ = 1.7.", "Hill's mean would give a bulk modulus of 7.6 GPa and a shear modulus of 2.5 GPa. Those may be far off, and don't count as results, since the strain ε₄ costs too little to tell whether the crystal is mechanically stable."]}, "run_times": {"this_calculation": ["The learned potential PET-OMat, finite-difference Hessian to precondition DFT's relaxation, 7 runs (16 atoms): 7 to 10 s each on 4 vCPUs (Intel Xeon), summing to 66 s.", "VASP, revTPSS relaxation in a fixed cell for the elastic constants, 7 runs (16 atoms, 54 k-points): from 2.5 min (2 steps) to 9.2 min (4 steps) on 16 vCPUs, summing to 47 min.", "Together these used 13 vCPU-hours."]}}